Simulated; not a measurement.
{"formula": "ScPSe3S", "space_group": "P-1", "property": "point defect", "of": {"defect": "interstitial H"}, "method": {"name": "HSE06 supercell at one k-point, with the atoms held where r²SCAN+rVV10 left them after a search in PBEsol, and corrected for its size", "program": "VASP 6.6.1, with our DFT code for the band gap and the permittivities, and pydefect 0.10.1 for the correction", "known_error": "Hydrogen's levels were 0.09 eV from measured ones on average in eight semiconductors."}, "notes": ["Charges from +1 to −1 were calculated, in a supercell of 48 atoms whose images lie 10.5 Å apart. There, at one mean-value k-point, away from Γ, VASP relaxed eleven defect structures with PBEsol, and then, with r²SCAN+rVV10, the best at each charge that the defect held. A relaxation stops, often at its first step in the second functional, once it is predicted to gain under 4 meV more in the first or 8 meV in the second, and that gain is counted. One that runs out of steps may have up to 50 meV left. The size correction (after Kumagai and Oba) uses a static permittivity of 5.7 to 13.4 by axis.", "Only its likeliest places were calculated, so a lower one may have been missed. Only the nearest neighbours are listed, so longer bonds may be left out.", "The remaining notes are on the crystal's structure and ground state.", "The gap in r²SCAN+rVV10 is typically 20 to 30% too narrow, by our tests."], "structure": {"cell": {"a": 6.499, "b": 6.728, "c": 6.955, "alpha": 84.63, "beta": 89.45, "gamma": 78.54}, "sites": [["Sc", "2i", 0.2114, 0.1869, 0.0653], ["P", "2i", 0.3133, 0.7764, 0.8094], ["Se", "2i", 0.0642, 0.0531, 0.7401], ["Se", "2i", 0.119, 0.5439, 0.787], ["Se", "2i", 0.4127, 0.2636, 0.374], ["S", "2i", 0.4138, 0.7886, 0.0874]], "relaxed_in": "r²SCAN+rVV10", "starting_structure": "a calculated one from the Open Quantum Materials Database"}, "values": {"host_band_gap_eV": 2.0, "stable_charges": [1, -1], "transition_levels": [{"charges": "+1/-1", "above_valence_band_eV": 1.42, "below_conduction_band_eV": 0.58}]}, "ground_state": {"method": "r²SCAN+rVV10", "program": "our DFT code", "energy_above_hull_meV_per_atom": 5, "magnetic_order": "none"}, "notes_on_the_results": {"notes": ["VASP then ran HSE06 on three of the defect's structures and on the perfect cell, with the atoms held. Those are the states that were stable in r²SCAN or might become so, and the hybrid hasn't tested any other charge. The valence-band top is the perfect cell's highest level, moved by r²SCAN's step from its k-point to the true top, and the gap of 2.0 eV is HSE06's by our DFT code.", "As the Fermi level rises through the gap, the defect's charge goes from +1 to −1. (+1/−1) lies 1.42 eV above the valence-band top and 0.58 eV below the conduction-band bottom. It takes more than one electron at once (negative U), and there the charge 0 lies 0.46 eV higher.", "Counting from the valence-band top, the study from r²SCAN+rVV10's energies, in the same gap, has (+1/−1) at 1.30 eV.", "At a charge of +1, it has 1 S at 1.40 Å. At a charge of −1, it has 1 P at 1.42 Å, and one P atom has moved 1.1 Å towards it."]}, "run_times": {"this_property": ["Our DFT code, r²SCAN single point (12 atoms, 36 k-points): 13 s on 4 vCPUs (AMD EPYC).", "Our DFT code, r²SCAN single point (12 atoms, 144 k-points): 13 s on 16 vCPUs (AMD EPYC).", "Our DFT code, r²SCAN single point with band energies (12 atoms, 36 k-points, bands at 101 k-points): 11 s on 16 vCPUs (AMD EPYC).", "Our DFT code, r²SCAN single point with band energies (12 atoms, 36 k-points, bands at 22 k-points): 18 s on 4 vCPUs (AMD EPYC).", "Our DFT code, HSE06 single point with band energies (12 atoms, 60 k-points, bands at 2 k-points): 2.8 min on 32 vCPUs (Intel Xeon).", "Our DFT code, r²SCAN single point with band energies (12 atoms, 72 k-points, bands at 4 k-points): 15 s on 4 vCPUs (AMD EPYC).", "Our DFT code, r²SCAN DFPT Γ-point phonons, permittivity and Born charges with their ground state (12 atoms, 60 k-points, further k-points of its own for the field's response): 69 s on 16 vCPUs (AMD EPYC).", "pydefect, finite-size charge corrections, 16 runs: 2 to 3 s each on 4 vCPUs (AMD EPYC), summing to 33 s.", "Its runs, timed or not, include those on the perfect crystal, and the semilocal search for the defect's structures."]}}